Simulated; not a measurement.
{"formula": "Zn2TeSe", "space_group": "R3m", "property": "point defect", "of": {"defect": "interstitial H"}, "method": {"name": "r²SCAN+rVV10 supercell at one k-point, searched from several starting structures in PBEsol, corrected for its size, and set against HSE06's band edges", "program": "VASP 6.6.1, with our DFT code for the band edges and the permittivity, and pydefect 0.10.1 for the correction", "known_error": "Hydrogen's levels were 0.07 eV from measured ones on average in eight semiconductors; formation energies were 0.5 eV off for Schottky and Frenkel pairs, nearly all in halides, and a like calculation of neutral oxygen vacancies was 0.8 eV off."}, "notes": ["Charges from +1 to −1 were calculated, in a supercell of 48 atoms whose images lie 11.0 Å apart. There, at one mean-value k-point, away from Γ, VASP relaxed eleven defect structures with PBEsol, and then, with r²SCAN+rVV10, the best at each charge that the defect held. A relaxation stops, often at its first step in the second functional, once it is predicted to gain under 4 meV more in the first or 8 meV in the second, and that gain is counted. One that runs out of steps may have up to 50 meV left. The size correction (after Kumagai and Oba) uses a static permittivity of 10.0 to 10.2 by axis.", "H₂ is taken as no richer than at 1000 K and 1 bar, and all else is at 0 K.", "Only its likeliest places were calculated, so a lower one may have been missed. Only the nearest neighbours are listed, so longer bonds may be left out.", "The remaining notes are on the crystal's structure and ground state.", "Without spin–orbit coupling, a narrow gap in r²SCAN+rVV10 of a compound of Sb, Te, Hg or Tl can be too wide as well as too narrow.", "With spin–orbit coupling a gap in r²SCAN+rVV10 is usually too narrow, so it needn't be nearer the real one than the gap without."], "caution": "The crystal's structure or ground state is in some doubt; see the notes after the results.", "structure": {"cell": {"a": 4.151, "c": 20.311}, "sites": [["Zn", "3a", 0, 0, 0], ["Zn", "3a", 0, 0, 0.4894], ["Te", "3a", 0, 0, 0.6189], ["Se", "3a", 0, 0, 0.1201]], "relaxed_in": "r²SCAN+rVV10", "starting_structure": "a calculated one from the Materials Project"}, "values": {"host_band_gap_eV": 1.55, "stable_charges": [1, -1], "transition_levels": [{"charges": "+1/-1", "above_valence_band_eV": 0.83, "below_conduction_band_eV": 0.72}], "formation_energy_with_fermi_level_at_valence_band_top_eV": {"+1": 1.43, "0": 2.73, "-1": 3.08}, "formation_energy_with_fermi_level_in_mid_gap_eV": 2.2, "growth_for_these_energies": {"favours_the_defect": "most", "chemical_potentials_from_elements_at_0_K_eV": {"H": -0.71}, "in_equilibrium_with": ["H₂ gas at 1000 K and 1 bar"]}, "capture_of_a_carrier": {"charge_before": 0, "captures": "electron", "zero_phonon_line_eV": 1.2, "relaxation_energy_eV": 0.5, "mean_phonon_energy_meV": 45, "huang_rhys_factor": 11.0, "classical_barrier_to_nonradiative_capture_eV": 0.24, "emission_peak_if_radiative_eV": 0.7, "emission_width_at_300_K_eV": 0.42}}, "ground_state": {"method": "r²SCAN+rVV10", "program": "our DFT code", "energy_above_hull_meV_per_atom": 31, "magnetic_order": "none"}, "notes_on_the_results": {"notes": ["Aligned by the mean electrostatic potential, HSE06's valence-band top lies 0.26 eV below r²SCAN+rVV10's, and its conduction-band bottom 0.26 eV above r²SCAN+rVV10's, whose gap is 1.02 eV with the supercell's settings. These values leave out spin–orbit coupling, which narrows the ground state's gap by 0.26 eV. Unless it is said below, a deep level stays put while those edges move, so its depth changes by that edge's shift.", "The level (+1/−1) takes more than one electron at once (negative U), and there the charge 0 lies 0.48 eV higher.", "At a charge of +1, it has 1 Se at 1.49 Å, and one Zn atom has moved 0.8 Å away from it. At a charge of −1, it has 2 Zn at 1.67 to 1.79 Å.", "At a charge of 0 the defect can capture an electron from the conduction-band bottom, which frees 1.20 eV. The atoms then move, by 4.0 amu^½ Å in mass-weighted distance, and give 0.50 eV to phonons, so the emission peaks at 0.70 eV. Of that relaxation, 0.09 eV is the correction for the cell's size, mostly for the ions' polarisation beyond it. The motion and its forces are only those within the cell. By the forces that set off that motion, the phonons' mean energy is 45 meV, and so the Huang–Rhys factor is 11. That makes the band 0.36 eV wide at half its height in the cold, and 0.42 eV at 300 K. The two states' parabolas cross 0.24 eV up, which is the classical barrier to capture without light. Any error in HSE06's gap passes into these energies. This capture is at the level (0/−1), 0.35 eV above the valence-band top and 1.20 eV below the conduction-band bottom. That isn't among the levels above, since the state at a charge of 0 misses being stable by 0.48 eV where it comes nearest. In that state, with one unpaired electron and 49% of the atoms' spin on one H and one Se, it has 2 Zn at 1.89 Å. Stiff modes rule the phonons' mean energy, so the Huang–Rhys factor is a lower bound. In our tests in GaN, this method's emission peaks were 0.15 to 0.9 eV too low.", "The remaining notes are on the crystal's structure and ground state.", "Another structure of this formula, one from Alexandria in space group I-42d, lies 17 meV per atom below the crystal."]}, "run_times": {"this_property": ["Our DFT code, r²SCAN single point, 2 runs (4 atoms): 4 s (108 k-points) and 7 s (392 k-points) on 4 vCPUs.", "Our DFT code, r²SCAN single point with band energies, 3 runs (4 atoms): from 5 s (108 k-points, bands at 68 k-points) to 9 s (108 k-points, bands at 3 k-points) on 4 vCPUs, summing to 19 s.", "Our DFT code, HSE06 single point (4 atoms, 196 k-points): 26 s on 16 vCPUs (Intel Xeon).", "Our DFT code, r²SCAN DFPT Γ-point phonons, permittivity and Born charges with their ground state (4 atoms, 256 k-points, 864-point k-mesh for the density and further k-points of its own for the field's response): 2.5 min on 4 vCPUs (Intel Xeon Platinum 8488C).", "pydefect, finite-size charge corrections, 17 runs: 2 to 3 s each on 4 vCPUs, summing to 38 s.", "Its runs, timed or not, include those on the perfect crystal, and any on an element, but not those behind its hull of competing phases."]}}